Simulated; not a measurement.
{"formula": "HfMnRuIr", "space_group": "F-43m", "property": "magnetic moments under pressure", "method": {"name": "r²SCAN, from cells of slightly less and more volume with the shape and atoms relaxed, at 0 K", "program": "dft", "known_error": "In our tests of r²SCAN on three strongly magnetic metals, the net moment's fall with pressure was within 12% of the measured one in two of them, but three times too small in YFe₂, and in 29 crystals whose d ln m/d ln V was 1 or more, another meta-GGA found no magnetic order in half, and typically differed by a factor of two in the rest."}, "notes": ["The values leave out spin–orbit coupling.", "The remaining notes are on the crystal's structure and ground state.", "r²SCAN can give a metal moments that are too large, or that the real one lacks, and can choose the wrong order."], "caution": "The crystal's structure or ground state is in some doubt; see the notes after the results.", "values": {"log_moment_slope_with_log_volume": 0.31, "hydrostatic_bulk_modulus_GPa": 209}, "structure": {"cell": {"a": 6.291}, "sites": [["Hf", "4a", 0, 0, 0], ["Mn", "4b", 0.5, 0.5, 0.5], ["Ru", "4c", 0.25, 0.25, 0.25], ["Ir", "4d", 0.75, 0.75, 0.75]], "relaxed_in": "r²SCAN", "starting_structure": "a calculated one from the Alexandria database"}, "ground_state": {"method": "r²SCAN", "program": "dft", "energy_above_hull_meV_per_atom": 29, "magnetic_order": "ferromagnetic", "kind_of_order_is_decided_in_this_method": false}, "notes_on_the_results": {"notes": ["With 2% less and more volume (steps of 0.02 in ln V), and the shape and atoms relaxed, in the same magnetic order, the pressure changes by +4.36 and −3.98 GPa, which is a bulk modulus of 209 GPa.", "The integral of the spin density's size, which is 1.20 μB per atom, changes by −0.62% when squeezed and by +0.62% when stretched, so d ln m/d ln V is 0.31. The net moment changes by −0.005 and +0.006 μB per formula unit.", "The remaining notes are on the crystal's structure and ground state.", "The magnetic order is undecided, since the lowest states are too close to rank with confidence."]}, "run_times": {"this_property": ["r²SCAN relaxation in a fixed cell, 3 runs (4 atoms, 15×15×15 k-mesh, spin-polarised, 1 step): 14 to 27 s each on 16 vCPUs (Intel Xeon), summing to 58 s."]}}